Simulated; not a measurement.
{"formula": "PdSiS", "space_group": "Pca2_1", "property": "refractive index and optical absorption", "method": {"name": "r²SCAN by independent particles, moved to HSE06's gap, without excitons, local fields, phonons or spin–orbit coupling", "program": "dft", "known_error": "In our tests on 54 crystals with direct gaps over 1.2 eV, it missed the refractive index measured below the gap by 3% on average, while Abbe numbers were about a quarter too high, and absorption near the edge was often only half the measured."}, "notes": ["The onsets share the error of HSE06's gap. In our tests on nine compounds of Pd, Pt or Ir without moments, none an oxide, fluoride or chloride, HSE06 missed the measured gap by 0.3 eV on average, either way.", "Coordinates of k are in the reciprocal axes of the conventional cell."], "structure": {"cell": {"a": 5.803, "b": 5.93, "c": 5.735}, "sites": [["Pd", "4a", 0.0128, 0.2396, 0], ["Si", "4a", 0.1024, 0.1325, 0.3948], ["S", "4a", 0.1123, 0.6414, 0.1029]], "relaxed_in": "r²SCAN", "starting_structure": "a calculated one from the Alexandria database"}, "values": {"refractive_index_at_long_wavelengths": 4.08, "electronic_permittivity": 16.6, "refractive_index_at_589_nm": 5.13, "refractive_index_at_589_nm_by_polarisation": {"along a": 4.77, "along b": 5.49, "along c": 5.1}, "birefringence_at_long_wavelengths": 0.127, "birefringence_at_589_nm": 0.716, "abbe_number": null, "onset_of_direct_absorption_at_1_per_μm_eV": 1.28, "onset_above_band_gap_eV": 0.43, "onset_of_direct_absorption_at_10_per_μm_eV": 1.48, "direct_absorption_at_589_nm_per_μm": 24, "efficiency_of_an_ideal_solar_cell_0.5_μm_thick_by_direct_absorption_percent": 18.5}, "ground_state": {"method": "r²SCAN", "program": "dft", "energy_above_hull_meV_per_atom": 154, "magnetic_order": "none"}, "notes_on_the_results": {"notes": ["Every transition is moved up by 0.25 eV, which makes the least direct gap 1.27 eV, as in HSE06. The band gap in HSE06 is 0.85 eV, and without phonons nothing is absorbed between the two.", "The transition across r²SCAN's least direct gap, at a point near k = (0.37, 0.5, 0.33), is allowed: its Kane energy 2|p|²/m is 1.50 eV, as a mean over polarisations (2.2 along a, 0.00 along b and 2.3 along c).", "Some polarisation reaches 1 per μm at 1.27 eV, and at 1.37 eV all of them do, a spread of 0.10 eV. By axis, it is first reached at 1.27 eV along a, 1.37 eV along b and 1.27 eV along c.", "Up to 8 eV, the mean ε₂, smoothed by 0.1 eV, has a peak of 23 at 2.8 eV.", "Light of 589 nm lies above the direct gap, so the index there is the real part of a complex one, which we haven't tested and which can change fast with the wavelength. The mean index doesn't rise from 656 nm to 486, where it is 4.98 and 4.58, so it has no Abbe number.", "Sunlight (AM1.5G) offers 52.3 mA/cm² above the band gap of 0.85 eV, of which a film 500 nm thick on a mirror, with no reflection at its front, absorbs 36.3 by direct transitions. With only the radiative loss of a perfect absorber with that gap, a film's efficiency would be 18.5%. With so indirect a gap a real film also absorbs with a phonon's help, as silicon does, and could be far more efficient.", "The remaining notes are on the crystal's structure and ground state.", "At its size, the gap in r²SCAN is typically 20 to 40% too narrow, by our tests, and can be under half the real one."]}, "run_times": {"this_property": ["HSE06 single point with band energies (12 atoms, 5×5×5 k-mesh, bands at 6 k-points): 27 s on 16 vCPUs (AMD EPYC).", "HSE06 single point (12 atoms, 5×5×5 k-mesh): 17 s on 16 vCPUs (AMD EPYC).", "r²SCAN single point with independent-particle optics (12 atoms, 144 k-points, 36-point k-mesh for the optics, 117 bands, k·p interpolation between the k-points): 63 s on 4 vCPUs (AMD EPYC).", "r²SCAN single point with independent-particle optics (12 atoms, 144 k-points, 1 k-point for the optics, 37 empty bands): 32 s on 4 vCPUs (AMD EPYC).", "Together these used 18 vCPU-minutes."]}}